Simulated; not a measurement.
{"formula": "CaAsP", "space_group": "C2", "property": "lattice thermal conductivity", "of": {"temperature_K": 300}, "method": {"name": "the phonons' Boltzmann equation with three-phonon, four-phonon and isotope scattering, and wave-like tunnelling between branches, on forces from r²SCAN", "program": "The DFT code, phono3py 4.13 and FourPhonon 1.3, with our own scripts for the force constants", "known_error": "In our test of r²SCAN near 300 K on 44 crystals that are bonded in three dimensions, it lay typically 13% above single crystals' measured values and 50% above polycrystals', and one in ten was off by a factor of 2."}, "notes": ["As and P are ordered here on sites with like surroundings, over which a real sample may mix them at random. The conductivity is the ordered model's. Scattering by disorder is left out, so the disordered alloy's may be several times lower, above all where it mixes unlike masses.", "The conductivity is a mean over directions, for the perfect lattice as it is at 0 K, whether or not that survives to this temperature.", "The force constants were fitted to the forces in 244 randomly displaced supercells, with Born charges found by perturbation theory with r²SCAN.", "The strongest bonds set the cubic forces' share, which says little of a loosely held atom.", "The carriers' medians are weighted by the heat that each mode carries, and that of the free path needn't be the product of the other two. These medians follow whichever modes still carry the heat, so more scattering can raise them.", "Branches are counted from the lowest at each wavevector.", "The phonons' mesh has 2,002 wavevectors, and a listed mode's share of the heat is that of all its equivalent wavevectors together. The modes nearest Γ also stand for the longer waves that the mesh misses, so their shares, and those of the lowest frequencies, depend on the mesh.", "Tunnelling between branches is in the conductivity, and is left out of the shares of the heat and of the medians.", "An element's sites are numbered in the order in which the structure lists them.", "Wavevectors q are in the reciprocal axes of the conventional cell. After ≡ comes the shortest equivalent one."], "structure": {"cell": {"a": 5.519, "b": 9.567, "c": 5.728, "beta": 114.66}, "sites": [["Ca", "2a", 0, 0, 0], ["Ca", "2b", 0, 0.265, 0.5], ["As", "4c", 0.0989, 0.5262, 0.2354], ["P", "4c", 0.0879, 0.7419, 0.7132]], "relaxed_in": "r²SCAN", "starting_structure": "a calculated one from the Alexandria database"}, "values": {"conductivity_W_per_m_K": 3.6, "conductivity_by_axis_W_per_m_K": {"a": 4.6, "b": 2.9, "c": 4.1}, "principal_conductivities_W_per_m_K": [2.9, 3.0, 4.9], "isotopically_pure_conductivity_W_per_m_K": 3.6, "conductivity_in_100_nm_grains_W_per_m_K": 2.6, "conductivity_by_axis_within_one_100_nm_grain_W_per_m_K": {"a": 3.3, "b": 2.1, "c": 2.9}, "frequency_below_which_heat_is_carried_in_100_nm_grains_cm-1": {"50%": 71, "90%": 150}, "percent_of_heat_by_the_lowest_three_branches_in_100_nm_grains": 80, "lattice_thermal_diffusivity_mm2_per_s": 2.2, "isochoric_heat_capacity_MJ_per_m3_K": 1.67, "heat_carriers": {"median_free_path_nm": 24, "median_speed_km_per_s": 2.8, "median_lifetime_ps": 7.6, "percent_of_heat_capacity_that_carries_half_the_heat": 1.4}, "frequency_below_which_heat_is_carried_cm-1": {"50%": 60, "90%": 124}, "percent_of_heat_by_frequency_cm-1": {"0 to 40": 31, "40 to 60": 19, "60 to 80": 21, "80 to 100": 13, "100 to 120": 6, "120 to 140": 2, "140 to 160": 2, "160 to 180": 2, "over 180": 5}, "percent_of_heat_by_branch": {"1": 28, "2": 26, "3": 32, "4": 2, "5": 2, "6": 1, "7 to 18": 9}, "modes_that_carry_the_most_heat": [{"branch": 3, "at": "q = (0, 0, 1/11)", "equivalent_wavevectors": 2, "frequency_cm-1": 26, "speed_km_per_s": 4.6, "lifetime_ps": 68, "percent_of_heat": 2.4}, {"branch": 3, "at": "q = (1/13, 0, −1/11)", "equivalent_wavevectors": 2, "frequency_cm-1": 33, "speed_km_per_s": 5.5, "lifetime_ps": 41, "percent_of_heat": 2.0}, {"branch": 3, "at": "q = (1/13, 0, 0)", "equivalent_wavevectors": 2, "frequency_cm-1": 29, "speed_km_per_s": 5.8, "lifetime_ps": 37, "percent_of_heat": 1.9}, {"branch": 3, "at": "q = (1/13, 1/7, 0)", "equivalent_wavevectors": 4, "frequency_cm-1": 37, "speed_km_per_s": 5.2, "lifetime_ps": 25, "percent_of_heat": 1.8}, {"branch": 3, "at": "q = (0, 1/7, 0)", "equivalent_wavevectors": 2, "frequency_cm-1": 24, "speed_km_per_s": 4.8, "lifetime_ps": 50, "percent_of_heat": 1.8}, {"branch": 1, "at": "q = (0, 1/7, 1/11)", "equivalent_wavevectors": 4, "frequency_cm-1": 20, "speed_km_per_s": 2.6, "lifetime_ps": 84, "percent_of_heat": 1.5}, {"branch": 3, "at": "q = (1/13, 1/7, −1/11)", "equivalent_wavevectors": 4, "frequency_cm-1": 43, "speed_km_per_s": 5.3, "lifetime_ps": 17, "percent_of_heat": 1.3}, {"branch": 1, "at": "q = (1/13, 1/7, −1/11)", "equivalent_wavevectors": 4, "frequency_cm-1": 22, "speed_km_per_s": 2.8, "lifetime_ps": 57, "percent_of_heat": 1.2}], "heat_capacity_weighted_anharmonic_linewidth_percent_of_frequency": 1.7, "cubic_forces_at_classical_thermal_displacements_percent_of_harmonic": 19, "four_phonon_percent_of_heat_carrying_phonons_scattering": 4, "tunnelling_percent_of_conductivity": 3}, "ground_state": {"method": "r²SCAN", "program": "dft", "energy_above_hull_meV_per_atom": 60, "magnetic_order": "none"}, "notes_on_the_results": {"notes": ["The direction of the lowest principal value lies along b.", "The conductivity would be 5% higher without four-phonon scattering, and unchanged in the relaxation-time approximation.", "Our own correction for the longest sound waves, which phono3py's mesh samples poorly, gives 10% of the conductivity.", "The grains' walls are taken to scatter every phonon. The conductivity in grains includes 0.11 W/(m K) of tunnelling, which was calculated again with the walls' scattering added to the modes' widths. The values by axis within one grain include tunnelling.", "Tunnelling isn't calculated again for the mean values without four-phonon scattering and with one isotope of each element, but is held at 0.11 W/(m K).", "By the fitted force constants, the lowest optical mode at Γ is 115 cm⁻¹, with 66% of its kinetic energy on As, 19% on P and 15% on Ca; and the lowest mode of the waves that double the cell, at q = (1, 0, 1/2) ≡ (0, 1, 1/2), is 68 cm⁻¹, with 61% of its kinetic energy on Ca (38% on Ca2 and 23% on Ca1), 23% on As and 16% on P. A mode can be low because its atoms are heavy, so these shares needn't show which atom is held most loosely.", "A separate calculation of its harmonic spectrum, by frozen waves, found no imaginary mode at its own wavevectors.", "The remaining notes are on the crystal's structure and ground state.", "At its size, the gap in r²SCAN is typically 20 to 40% too narrow, by our tests, and can be under half the real one."]}, "run_times": {"this_property": ["Drawing of randomly displaced supercells: 2 s on 4 vCPUs (AMD EPYC).", "r²SCAN single point, 246 runs: from 7 s (18 atoms, 12 k-points) to 26 s (30 atoms, 12 k-points) on 4 vCPUs (AMD EPYC), summing to 61 min.", "r²SCAN single point, 2 runs (30 atoms, 24 k-points): 11 to 14 s each on 16 vCPUs (AMD EPYC).", "r²SCAN DFPT permittivity and Born charges with their ground state (6 atoms, 180 k-points, further k-points of its own for the field's response): 73 s on 16 vCPUs (AMD EPYC).", "phono3py and FourPhonon, phonon Boltzmann transport with three-phonon scattering and randomly sampled four-phonon processes, after a fit of force constants to given forces (6 atoms, 2,002 three-phonon q-points): 8.2 min on 16 vCPUs (AMD EPYC).", "Together these used 6.7 vCPU-hours."]}}